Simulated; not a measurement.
{"formula": "BaSr2RhO6", "space_group": "P2_1/c", "property": "orbital make-up of the electronic states", "method": {"name": "r²SCAN, with Löwdin's projections of the states", "program": "our DFT code", "known_error": "In our tests on 61 crystals, our DFT code and VASP agreed within 0.05 eV on a centre and 1 point on a share nine times in ten, but another choice of orbitals often changes a share by 10 to 60% of itself, and typically moves a centre by 0.1 eV, or by 0.3 for an early metal's d and 0.7 for a metal's p."}, "notes": ["Our DFT code projects the states on free atoms' orbitals, made orthogonal by Löwdin's method, and our own script averages over energy, so counts and shares are approximate.", "A shell's centre is the mean energy of the middle 80% of its filled states, over all its element's atoms, and its marks are the means around their 10% and 90% points. Its count includes its share of the bonds, so a formally empty shell has one too.", "What a shell has below the lowest energy that is counted, as in the 2s bands of N, O and F, is left out, so its count can be short.", "Energies are from the valence-band top, and states are counted down to −12 eV, or −17 for Ba 5p. A shell may have gaps between its marks, so its centre is a mean and needn't be a level. Weight in a distant band can pull a mark far out, and the centre too.", "The shares of the highest filled and the lowest empty state are means over any states that are degenerate with them. Those within 0.3 eV can differ, since a flatter band nearby can outweigh that state.", "The rest of the states lies in shells that aren't named, such as most elements' outer s, or in no orbital, as between the atoms. Most metals' empty p shells aren't projected on, so their neighbours' counts and shares take in part of that weight.", "The empty d shells of Ba and Sr are projected on for the shares, and not for the counts.", "The d shells of Ba and Sr are wide enough to take in part of the neighbours' states, so their weight in the filled states can be too high.", "These states are calculated without spin–orbit coupling, which would split Ba 5p.", "The remaining notes are on the crystal's structure and ground state.", "r²SCAN can choose the wrong magnetic order, or give one to a crystal that really has none."], "caution": "The crystal's structure or ground state is in some doubt; see the notes after the results.", "values": {"filled_shells": {"Ba 5p": {"electrons_per_atom": 5.8, "centre_eV": -10.81, "lower_mark_eV": -10.9, "upper_mark_eV": -9.2}, "Rh 4d": {"electrons_per_atom": 6.4, "centre_eV": -4.69, "lower_mark_eV": -5.6, "upper_mark_eV": -1.1}, "O 2p": {"electrons_per_atom": 5.1, "centre_eV": -1.81, "lower_mark_eV": -4.7, "upper_mark_eV": -0.4}}, "shares_within_0.3_eV_of_the_valence_band_top_percent": {"O 2p": 89, "Rh 4d": 6, "Sr 4d": 2, "Ba 5d": 1, "the rest": 3}, "shares_within_0.3_eV_of_the_conduction_band_bottom_percent": {"O 2p": 46, "Rh 4d": 46, "Sr 4d": 3, "Ba 5d": 2, "the rest": 4}, "shares_of_the_highest_filled_state_percent": {"O 2p": 93, "Rh 4d": 2, "Sr 4d": 1, "the rest": 3}, "shares_of_the_lowest_empty_state_percent": {"Rh 4d": 47, "O 2p": 41, "Sr 4d": 4, "Ba 5d": 4, "the rest": 4}}, "structure": {"cell": {"a": 5.813, "b": 6.309, "c": 10.204, "beta": 123.99}, "sites": [["Ba", "2a", 0, 0, 0], ["Sr", "4e", 0.2199, 0.0489, 0.7343], ["Rh", "2d", 0.5, 0, 0.5], ["O", "4e", 0.1902, 0.1603, 0.4662], ["O", "4e", 0.2598, 0.7493, 0.9113], ["O", "4e", 0.4069, 0.0808, 0.2926]], "relaxed_in": "r²SCAN", "starting_structure": "a calculated one from the Alexandria database"}, "ground_state": {"method": "r²SCAN", "program": "our DFT code", "energy_above_hull_meV_per_atom": 92, "magnetic_order": "antiferromagnetic"}, "notes_on_the_results": {"notes": ["The highest energy at which Ba 5p holds most of the states is −10.63 eV, and the next band begins 4.90 eV above that.", "The remaining notes are on the crystal's structure and ground state.", "Without a U, the gap in r²SCAN of a compound with moments on an open d shell can be several times too narrow.", "The ground state leaves out spin–orbit coupling, which is strong on Rh, and can change or remove the moments, and with them the order and any gap."]}, "run_times": {"this_property": ["Our DFT code, r²SCAN single point with density of states, 2 runs (40 atoms, 45 k-points, 324-point k-mesh for the density of states, spin-polarised): 4.0 to 5.1 min each on 16 vCPUs (AMD EPYC).", "Of these, the runs added for the analysis of the shells (methods run: r²SCAN) used 82 vCPU-minutes.", "Of these, the runs added for the analysis of the band edges (methods run: r²SCAN) used 65 vCPU-minutes.", "A calculation may also rest on runs that weren't added for it."]}}